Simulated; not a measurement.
{"formula": "K2NaZnF6", "space_group": "Fm-3m", "property": "magnetic ordering temperature, exchange couplings and magnons", "method": {"name": "r²SCAN linear response, with a classical Monte Carlo", "program": "The DFT code and UppASD 6.0.2"}, "notes": ["These values belong to the calculated collinear order, which may well not be the real one, and another order would have others.", "The spins are turned slightly, with all the electrons free to relax, and the energy is mapped on E = −Σ J e·e over pairs of unit vectors, so a positive J favours parallel spins.", "The Curie–Weiss temperature is much rougher than an ordering temperature, and can have the wrong sign where couplings compete.", "A coupling's neighbours are the number of such pairs that an atom of its first site has, on average.", "The remaining notes are on the crystal's structure and ground state.", "Without a U, r²SCAN can turn an insulating oxide or halide with moments into a metal.", "r²SCAN can give a metal moments that are too large, or that the real one lacks, and can choose the wrong order."], "caution": "Some of these results are doubtful; see the notes after them.", "structure": {"cell": {"a": 8.25}, "sites": [["K", "8c", 0.25, 0.25, 0.25], ["Na", "4a", 0, 0, 0], ["Zn", "4b", 0.5, 0.5, 0.5], ["F", "24e", 0.2662, 0, 0]], "relaxed_in": "r²SCAN", "starting_structure": "a calculated one from the Alexandria database"}, "values": {"curie_temperature_K": 104, "mean_field_temperature_K": 128, "curie_weiss_temperature_K": 128, "model_keeps_the_order": true, "magnon_bandwidth_meV": 87, "spin_wave_stiffness_meV_Å2": 403, "exchange_stiffness_pJ_per_m": 1.2, "mean_spins_with_what_they_induce_μB": {"Zn": 1.0}, "chief_couplings": [{"pair": "Zn–Zn", "distance_Å": 5.83, "neighbours": 12, "J_meV": 2.66}, {"pair": "Zn–Zn", "distance_Å": 8.25, "neighbours": 6, "J_meV": 0.17}, {"pair": "Zn–Zn", "distance_Å": 11.67, "neighbours": 12, "J_meV": 0.04}]}, "ground_state": {"method": "r²SCAN", "program": "dft", "energy_above_hull_meV_per_atom": 0, "magnetic_order": "ferromagnetic"}, "notes_on_the_results": {"notes": ["No d or f shell in it has a moment of over 0.25 μB, so the model takes the atoms with the largest moments for its spins. Such moments needn't act as rigid spins, so its temperatures may be far off.", "An oxide or a halide without a gap is often a false metal, whose couplings can be far from the real crystal's.", "In this calculation it is a metal. The moment on F (0.12 μB) counts as induced, and not as a spin. Induced moments are by Hirshfeld's partitioning.", "All of one atom's couplings add up to: Zn +33.2 meV. The model fades them out between 12 and 24 Å, and each sum is of the faded ones, though the chief couplings are given whole.", "In the model this order is stable against every small turn, so no spiral, canting or other order lies lower.", "Moments this small change their size as they turn, which the model leaves out, so the temperatures may be wrong by a factor of two or more.", "The magnons are from linear spin-wave theory without anisotropy. The higher magnons would be broadened by the electrons' spin flips. The model holds these small moments at a fixed size, so its magnons may be far off.", "The response is on a k-mesh of 729 points, with a smearing of 0.1 eV.", "A metal's distant couplings converge slowly. In our test on 142 metals of up to 16 atoms, by the force theorem, a k-mesh 1.5 times as fine, with the couplings faded out by 36 Å, changed the mean-field temperature by a median 1%. It changed those stiffnesses and magnon speeds that we would give as values by a median 3%, and one in ten by over 14%, and it reversed the order's stability against small turns in 9 of the metals.", "The remaining notes are on the crystal's structure and ground state.", "The Zn ions lie on a symmetry axis and, by a rough count from the net moment, may have their d level partly filled. Uniform strains that split it led to no clearly lower state, but no run started from a Jahn–Teller distortion that alternates from ion to ion. So r²SCAN could have missed a gap that needs such a distortion, or an order of the orbitals or charges."]}, "run_times": {"this_property": ["r²SCAN single point with exchange couplings (10 atoms, 9×9×9 k-mesh, spin-polarised): 2.9 min on 4 vCPUs (Intel Xeon).", "UppASD, classical Heisenberg Monte Carlo temperature scan with the model's ground state and spin waves (1 spin and 190 couplings per cell, supercells of some thousands of spins): 2.4 min on 2 vCPUs (AMD EPYC).", "Together these used 16 vCPU-minutes."]}}